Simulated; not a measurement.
{"formula": "Pd13Al2", "space_group": "P-1", "property": "electric field gradients and quadrupole couplings", "method": {"name": "r²SCAN", "program": "our DFT code", "known_error": "In our tests on 74 crystals, 83 quadrupole couplings of various elements lay typically 10% from the measured ones, and within 25% four times in five, though small ones can be far off."}, "notes": ["The gradients are for atoms at rest. Vzz is the tensor's principal value of largest size. A coupling is the size of eQVzz/h, for the isotope's tabulated quadrupole moment Q (Stone, IAEA, INDC(NDS)-0833, 2021). A site's number counts its element's sites in the structure's order."], "caution": "Some of these results are doubtful; see the notes after them.", "values": {"sites": {"Pd1": {"Vzz_1e21_V_per_m2": 1.63, "asymmetry": 0.55, "isotope": "105Pd", "quadrupole_coupling_size_MHz": 26.0, "highest_NQR_line_MHz": 7.41}, "Pd2": {"Vzz_1e21_V_per_m2": 1.45, "asymmetry": 0.2, "isotope": "105Pd", "quadrupole_coupling_size_MHz": 23.1, "highest_NQR_line_MHz": 6.89}, "Pd3": {"Vzz_1e21_V_per_m2": 2.44, "asymmetry": 0.65, "isotope": "105Pd", "quadrupole_coupling_size_MHz": 38.9, "highest_NQR_line_MHz": 10.9}, "Pd4": {"Vzz_1e21_V_per_m2": 0.91, "asymmetry": 0.75, "isotope": "105Pd", "quadrupole_coupling_size_MHz": 14.5, "highest_NQR_line_MHz": 4.0}, "Pd5": {"Vzz_1e21_V_per_m2": 1.99, "asymmetry": 0.39, "isotope": "105Pd", "quadrupole_coupling_size_MHz": 31.8, "highest_NQR_line_MHz": 9.26}, "Pd6": {"Vzz_1e21_V_per_m2": 1.09, "asymmetry": 0.68, "isotope": "105Pd", "quadrupole_coupling_size_MHz": 17.3, "highest_NQR_line_MHz": 4.83}, "Pd7": {"Vzz_1e21_V_per_m2": 2.06, "asymmetry": 0.17, "isotope": "105Pd", "quadrupole_coupling_size_MHz": 32.9, "highest_NQR_line_MHz": 9.8}, "Al": {"Vzz_1e21_V_per_m2": -0.65, "asymmetry": 0.47, "Vzz_axis": "at 35° to its shortest bond (to Pd)", "isotope": "27Al", "quadrupole_coupling_size_MHz": 2.31, "highest_NQR_line_MHz": 0.666}}}, "structure": {"cell": {"a": 6.007, "b": 6.241, "c": 6.751, "alpha": 67.96, "beta": 70.14, "gamma": 83.78}, "sites": [["Pd", "1a", 0, 0, 0], ["Pd", "2i", 0.0669, 0.7306, 0.4004], ["Pd", "2i", 0.1868, 0.2178, 0.1871], ["Pd", "2i", 0.267, 0.9357, 0.5934], ["Pd", "2i", 0.3186, 0.6639, 0.9962], ["Pd", "2i", 0.4045, 0.4019, 0.3943], ["Pd", "2i", 0.4622, 0.1362, 0.8019], ["Al", "2i", 0.1449, 0.466, 0.7806]], "relaxed_in": "r²SCAN", "starting_structure": "a calculated one from the Alexandria database"}, "ground_state": {"method": "r²SCAN", "program": "our DFT code", "energy_above_hull_meV_per_atom": 19, "magnetic_order": "none"}, "notes_on_the_results": {"notes": ["By Löwdin's projections, Al's p orbital along the axis of Vzz holds 0.72 electrons, and the two across it 0.69 each on average. These counts move charge from anions to cations, so they compare only between sites with like neighbours, and to about 0.03 electron. In our tests an imbalance of under 0.2 electron followed the gradient poorly.", "The gradient at Pd1, Pd2, Pd3, Pd4, Pd5, Pd6 and Pd7 is what is left of large parts that cancel. In our repeats of gradients over 0.3 × 10²¹ V/m² that passed our other checks, our DFT code's and VASP's sizes differed by over a quarter at 3 of 36 sites of Pd and 12 of 55 of Pt.", "At Pd1, Pd2, Pd3, Pd4, Pd5, Pd6 and Pd7, a coarser mesh of k-points may change the gradient by up to a quarter, or by 0.04 × 10²¹ V/m² where it is small."]}, "run_times": {"this_property": ["Our DFT code, r²SCAN single point with electric field gradients, 2 runs (15 atoms): 32 s (432 k-points) and 61 s (880 k-points) on 16 vCPUs (AMD EPYC).", "Our DFT code, r²SCAN single point (15 atoms, 432 k-points): 50 s on 16 vCPUs (AMD EPYC).", "Together these used 38 vCPU-minutes."]}}